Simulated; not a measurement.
{"property": "formation energy and charge levels of a defect in a 2D semiconductor or insulator", "host": "monolayer WSe₂ (2H)", "formula": "WSe2", "defect": "the atoms of CH₂ on a site of Se", "symbol": "CH₂_Se", "series": ["Groups on a site of Se, in monolayer WSe₂, with what is put in changing", "Monolayers with CH₂ on the site of an anion, with the host changing"], "method": "Plane-wave PAW DFT in our DFT code, on a free-standing monolayer that repeats only in its plane, with no symmetry and no vibrations. r²SCAN+rVV10 made 91 rough relaxations in a cell of 48 sites at one k-point, from different sites, remade bonds, random moves and net spins, and from the lowest neutral shapes among 120 relaxations in the learned potential PET-MAD and in another. r²SCAN+rVV10 relaxed the lowest few at each charge in the main cell of 108 sites at Γ, and HSE06, which has no dispersion here, relaxed the lowest few of those, and each charge's shape at the next. r²SCAN+rVV10 also tried HSE06's lowest. rev-vdW-DF2 relaxed only r²SCAN+rVV10's lowest, or failing that HSE06's. Each of these three functionals has its own lattice, which is held. Forces were brought under 0.025 eV/Å. The charges from −2 to +2 were tried. The screened hybrid is a single point on HSE06's structure. It is r²SCAN with a share of exact exchange that follows the sheet's calculated screening, from 6% at short range to 100% at long range. Spin–orbit coupling is only in the values that name it, which are single points with any moment along the normal. Each listed charge's lowest state in the main cell was tested by our DFT code's search for lower electronic states. A charged cell is corrected to a lone defect by our own form of the dielectric-slab correction (after Komsa and others, Phys. Rev. X 4, 031044), with r²SCAN+rVV10's static polarisabilities and the far atoms' potentials.", "lab_check_and_known_error": "This kind missed its lab check for levels, sites and ionisation energies, and passed it for the type of doping. The levels were measured by tunnelling in Mo and W dichalcogenides on substrates, while these sheets are free, and are themselves uncertain by 0.1 to 0.35 eV. With spin–orbit shifts added, HSE06's one-electron levels missed 21 measured depths by 0.30 eV on average (14% of the gap, against a mark of 10%), mostly by being shallower, and ordered 87% of clearly different pairs rightly. Its charge transition levels missed 12 by 0.29 eV (15%), the screened hybrid's by 0.27 (14%), and both ordered only 55% rightly. HSE06 had the measured type of doping in 24 of 26 cases, and the site, shape or spin in 10 of 14, some of them measured on thicker crystals, and two hosts' ionisation energies missed by 3% on average. Before doubtful measurements were set aside those were 25 of 29, 10 of 15 and, for three hosts, 6%. No formation energy was checked against a measurement. In r²SCAN+rVV10, and mostly in Mo and W dichalcogenides, a cell about twice as large moved formation energies and levels by 0.02 eV on average (under 1% of the mean energy or gap), though a shallow carrier's can move by 0.2. In that functional VASP repeated 49 formation energies to 0.02 eV on average (0.7% of their mean size), and 99 levels to under 0.01 eV (0.3% of the gap). In 59 cases from across this kind, a search with three times the starts found an HSE06 state that was over 0.1 eV lower (4% of a typical gap) at 10 of 195 charges, by up to 0.85 eV, though at none in a Mo or W dichalcogenide.", "definitions": "A defect counts as named while its guests stay near their sites and no other atom leaves its own by most of a bond. Other defects of the same atoms, such as swaps, weren't searched in full. Charge transition levels are thermodynamic, between the lowest shapes and spins found at each charge, and include the weakly screened energy of charging a sheet in vacuum. Of the band gaps, only the screened hybrid's and G₀W₀'s have that energy too, so a level just beyond another method's edge (a negative depth) can be inside a free sheet's gap. The screened hybrid's depths can be a few tenths of an eV too large, as its gap is mostly wider than G₀W₀'s and lacks spin–orbit coupling. A substrate or a dielectric would narrow the gap, and make donors and acceptors shallower. A carrier spreads over the cell if its mean weight on the outer half of the atoms is over 60% of that on all. A charge that is only such a carrier isn't counted, and a method that doesn't hold a charge has no value for its levels. A defect that is positive at mid-gap acts as a donor, and one that is negative as an acceptor, while a neutral one may still be a deep trap. There two charges are given where a level lies within 0.1 eV, and a neutral defect's spread carrier counts as given up. The screening length is 2π times the in-plane polarisability. One-electron levels are Kohn–Sham eigenvalues above that method's valence band, aligned by the far atoms with no charge correction. They're among the ten bands on either side of the last filled one, less those that spread over the cell. Without spin or spin–orbit coupling each holds two electrons. HSE06's solid reservoirs have r²SCAN+rVV10's cells, which are scaled to its own minimum unless they hold layers, chains or molecules. In a limit that is rich in one of the host's elements, the monolayer sets the other's, and no further compound is considered. A method in which the monolayer is unstable against its elements has no such limits. Heights count from the bent sheet, and nearest atoms are in Å from the defect's middle, with z along the normal. Moments are Hirshfeld's. A small v is a vacancy.", "notes": ["At the charge +2, r²SCAN+rVV10 didn't hold a further hole at the defect.", "At the charge +1, r²SCAN+rVV10 didn't hold a further hole at the defect.", "In HSE06 the level to the charge -2 lies well inside the conduction band, and isn't listed.", "In the screened hybrid the charge -1 is stable over less than 0.15 eV, which is within the method's error."], "host_values": {"lattice_constants_Å": {"HSE06": [3.287], "r²SCAN+rVV10": [3.299], "rev-vdW-DF2": [3.304]}, "bonds_in_HSE06_Å": {"W–Se": [2.52]}, "band_gap_eV": {"HSE06": 2.08, "screened hybrid": 2.58, "r²SCAN+rVV10": 1.7, "rev-vdW-DF2": 1.6, "r²SCAN+rVV10 with spin–orbit coupling": 1.41, "G₀W₀ from r²SCAN, on HSE06's structure": 2.35}, "valence_band_from_the_vacuum_eV": {"HSE06": -5.47, "screened hybrid": -5.77, "r²SCAN+rVV10": -5.34, "rev-vdW-DF2": -5.31, "r²SCAN+rVV10 with spin–orbit coupling": -5.09}, "static_screening_length_in_r²SCAN+rVV10_Å": 44.1, "formation_energy_eV_per_formula_unit": {"HSE06": -1.94, "r²SCAN+rVV10": -1.62, "rev-vdW-DF2": -1.48}}, "formation_energy_when_neutral_eV": {"from graphite, H₂ gas and solid Se (P3_121)": {"HSE06": 1.83, "r²SCAN+rVV10": 1.74, "rev-vdW-DF2": 1.71}, "on the two limits": "They are lower bounds, since a guest's own compounds with the host's elements may form first, which can raise them by several eV.", "W-rich, with C from graphite and H from H₂ gas": {"HSE06": 0.86, "r²SCAN+rVV10": 0.93, "rev-vdW-DF2": 0.97}, "Se-rich, with C from graphite and H from H₂ gas": {"HSE06": 1.83, "r²SCAN+rVV10": 1.74, "rev-vdW-DF2": 1.71}}, "charge_with_the_Fermi_level_at_mid_gap": {"HSE06": "0", "screened hybrid": "0", "r²SCAN+rVV10": "0", "rev-vdW-DF2": "0"}, "charges_stable_within_the_gap": {"HSE06": [0], "screened hybrid": [0, -1]}, "charge_transition_levels": [{"transition": "(0/-1)", "from_the_vacuum_eV": {"HSE06": -3.26, "screened hybrid": -3.31, "r²SCAN+rVV10": -3.4, "r²SCAN+rVV10 with spin–orbit coupling": -3.42}, "above_the_valence_band_eV": {"HSE06": 2.21, "screened hybrid": 2.46, "r²SCAN+rVV10": 1.95, "r²SCAN+rVV10 with spin–orbit coupling": 1.67}, "below_the_conduction_band_eV": {"HSE06": -0.14, "screened hybrid": 0.12, "r²SCAN+rVV10": -0.25, "r²SCAN+rVV10 with spin–orbit coupling": -0.26}}], "agreement_of_the_methods": "HSE06, r²SCAN+rVV10 and rev-vdW-DF2 agree on the sign of the formation energy from the elements, and span 0.12 eV, or 7% of the largest. HSE06, screened hybrid, r²SCAN+rVV10 and rev-vdW-DF2 agree on its charge at mid-gap. From the vacuum, the 3 functionals' (0/-1) levels span 0.14 eV, or 7% of HSE06's gap.", "states": [{"charge": 0, "method": "HSE06", "net_spin_μB": 0, "structure": "One C lies 0.47 Å inwards and 0.15 Å sideways from a site of Se, with 2 H at 1.09 and 1.18 Å and 3 W at 2.15 (×2) and 2.29 Å. One H lies 0.94 Å sideways from a site of Se, with 1 C at 1.18 Å and 1 W at 1.86 Å. One H lies 0.55 Å outwards and 0.52 Å sideways from a site of Se, with 1 C at 1.09 Å.", "Bader_charges_e": ["C -0.88", "H -0.02", "H +0.08"], "one_electron_levels_in_the_gap_eV": {"HSE06": [], "r²SCAN+rVV10 with spin–orbit coupling": []}, "nearest_atoms": ["C -0.20 -0.12 1.15", "H 0.74 0.43 1.60", "H -0.53 -0.31 2.18", "W 1.50 0.86 -0.03", "W -0.07 -1.88 -0.07", "W -1.66 0.87 -0.07", "Se 1.54 2.78 1.63", "Se 3.18 -0.06 1.63", "Se -3.31 -0.04 1.61", "Se -1.69 -2.85 1.61", "Se -0.07 -0.04 -1.79", "Se 1.53 -2.84 1.63", "Se -1.70 2.74 1.63", "W -0.08 3.75 -0.02", "W 3.21 -1.95 -0.02", "W -3.36 -1.94 -0.04"], "next_states_found": [{"higher_by_eV": {"HSE06": 0.23}, "net_spin_μB": 0, "structure": "One C lies 0.59 Å inwards from a site of Se, with 1 H at 1.09 Å and 3 W at 2.11 and 2.14 (×2) Å. One H lies 0.10 Å from the sheet's middle plane, in a hollow, with 3 W at 1.89 Å. One H lies 0.50 Å outwards from a site of Se, with 1 C at 1.09 Å."}]}, {"charge": -1, "method": "HSE06", "net_spin_μB": 1, "structure": "One C lies 0.44 Å inwards and 0.23 Å sideways from a site of Se, with 2 H at 1.10 and 1.18 Å and 3 W at 2.14 (×2) and 2.25 Å. One H lies 0.59 Å outwards and 0.61 Å sideways from a site of Se, with 1 C at 1.10 Å. One H lies 0.87 Å sideways from a site of Se, with 1 C at 1.18 Å and 1 W at 1.83 Å.", "largest_moments_μB": ["W 0.42", "W 0.11", "W 0.11", "W 0.06"], "Bader_charges_e": ["C -0.84", "H +0.05", "H -0.04"], "one_electron_levels_in_the_gap_eV": {"HSE06": ["1.46: up, filled, 66% on W, 29% on Se"], "r²SCAN+rVV10 with spin–orbit coupling": ["1.23: filled"]}, "charge_correction_eV": 0.73, "nearest_atoms": ["C 0.00 0.24 1.18", "H 0.00 0.62 2.21", "H 0.00 -0.86 1.62", "W 0.00 -1.66 -0.03", "W -1.58 0.96 -0.08", "W 1.58 0.96 -0.07", "Se 1.60 -2.82 1.60", "Se -1.60 -2.82 1.60", "Se -1.62 2.84 1.61", "Se 1.62 2.84 1.61", "Se 0.00 0.08 -1.84", "Se 3.21 0.03 1.62", "Se -3.21 0.03 1.62", "W 0.00 3.83 -0.05", "W 3.28 -1.88 -0.02", "W -3.27 -1.88 -0.02"], "next_states_found": [{"higher_by_eV": {"HSE06": 0.06}, "net_spin_μB": 1, "structure": "One C lies 0.58 Å inwards and 0.13 Å sideways from a site of Se, with 1 H at 1.09 Å and 3 W at 2.09 and 2.14 (×2) Å. One H lies 0.12 Å from the sheet's middle plane, bridging two atoms, with 3 W at 1.82 (×2) and 2.25 Å. One H lies 0.51 Å outwards and 0.12 Å sideways from a site of Se, with 1 C at 1.09 Å."}]}], "lowest_neutral_shapes_of_the_search": [{"method": "r²SCAN+rVV10, roughly, in the small cell", "above_the_lowest_eV": 0.0, "net_spin_μB": 0, "structure": "One C lies 0.46 Å inwards and 0.15 Å sideways from a site of Se, with 2 H at 1.10 and 1.18 Å and 3 W at 2.15 (×2) and 2.30 Å. One H lies 0.94 Å sideways from a site of Se, with 1 C at 1.18 Å and 1 W at 1.86 Å. One H lies 0.57 Å outwards and 0.53 Å sideways from a site of Se, with 1 C at 1.10 Å."}, {"method": "r²SCAN+rVV10, roughly, in the small cell", "above_the_lowest_eV": 0.18, "net_spin_μB": 0, "structure": "One C lies 0.58 Å inwards from a site of Se, with 1 H at 1.09 Å and 3 W at 2.11 and 2.15 (×2) Å. One H lies 0.09 Å from the sheet's middle plane, in a hollow, with 3 W at 1.89 Å. One H lies 0.51 Å outwards from a site of Se, with 1 C at 1.09 Å."}, {"method": "r²SCAN+rVV10, roughly, in the small cell", "above_the_lowest_eV": 0.26, "net_spin_μB": 0, "structure": "One C lies 0.45 Å inwards and 0.07 Å sideways from a site of Se, with 2 H at 1.09 and 1.14 Å and 3 W at 2.13, 2.25 and 2.28 Å. One H lies 0.63 Å outwards and 0.24 Å sideways from a site of Se, with 1 C at 1.09 Å. One H lies 0.46 Å inwards and 1.07 Å sideways from a site of Se, with 1 C at 1.14 Å and 2 W at 2.02 and 2.08 Å."}, {"method": "r²SCAN+rVV10, roughly, in the small cell", "above_the_lowest_eV": 1.17, "net_spin_μB": 0, "structure": "One C lies 0.58 Å inwards from a site of Se, with 1 H at 1.09 Å and 3 W at 2.11 (×2) and 2.13 Å. One H lies 0.51 Å outwards and 0.05 Å sideways from a site of Se, with 1 C at 1.09 Å. One H lies 1.32 Å beyond the sheet's outer plane of atoms, in line with a site of Se along the normal, with 1 Se at 1.48 Å."}], "run_times": ["r²SCAN+rVV10 single point in our DFT code (48 atoms): 18 s on 4 vCPUs (AMD EPYC).", "r²SCAN+rVV10 rough relaxations of the search, up to eight in turn, in our DFT code, 21 runs (50 atoms): 61 to 2,403 s each on 4 vCPUs (AMD EPYC, Intel Xeon).", "relaxations with a learned potential, and not DFT (50 atoms): 5 s on one shared H100.", "relaxations with the learned potential PET-MAD, and not DFT (50 atoms): 110 s on 16 vCPUs (AMD EPYC).", "r²SCAN+rVV10 single point in our DFT code, 5 runs (108 to 110 atoms): 47 to 163 s each on 16 vCPUs (AMD EPYC, Intel Xeon).", "r²SCAN+rVV10 relaxation in our DFT code, 14 runs (110 atoms): 84 to 661 s each on 16 vCPUs (AMD EPYC, Intel Xeon).", "HSE06 single point in our DFT code (108 atoms): 17 s on one H200.", "HSE06 relaxation in our DFT code, 7 runs (110 atoms): 15 to 53 s each on one H100.", "HSE06 search for a lower electronic state in our DFT code, 4 runs (110 atoms): 59 to 104 s each on one H100.", "r²SCAN+rVV10 search for a lower electronic state in our DFT code, 5 runs (110 atoms): 599 to 1,019 s each on 16 vCPUs (Intel Xeon).", "screened hybrid single point in our DFT code (108 atoms): 36 s on one H200.", "screened hybrid single point with a search for a lower electronic state in our DFT code, 3 runs (110 atoms): 59 to 167 s each on one H100.", "rev-vdW-DF2 single point in our DFT code (108 atoms): 42 s on 16 vCPUs (AMD EPYC).", "rev-vdW-DF2 relaxation with a search for a lower electronic state in our DFT code, 3 runs (110 atoms): 101 to 876 s each on 16 vCPUs (AMD EPYC, Intel Xeon).", "r²SCAN+rVV10 spin–orbit single point in our DFT code (108 atoms): 15 s on one H200.", "r²SCAN+rVV10 spin–orbit single point with a search for a lower electronic state in our DFT code, 3 runs (110 atoms): 30 to 59 s each on one H100."]}